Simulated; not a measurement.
{"formula": "RaMnF6", "space_group": "R-3m", "property": "orbital make-up of the electronic states", "method": {"name": "r²SCAN+U (U = 1.7 eV on Mn), with Löwdin's projections of the states", "program": "our DFT code", "known_error": "In our tests on eleven compounds of Cr to Ni, VASP's U, which acts on other orbitals than our DFT code's, gave the d states 1 to 9 points more of the valence edge, in one made the lowest empty state another band's, and moved the d states' centre up by up to 0.4 eV and the anion's p down by up to 0.6 in the five where those were compared, while another choice of orbitals often changes a share by 10 to 60% of itself."}, "notes": ["Our DFT code projects the states on free atoms' orbitals, made orthogonal by Löwdin's method, and our own script averages over energy, so counts and shares are approximate.", "A shell's centre is the mean energy of the middle 80% of its filled states, over all its element's atoms, and its marks are the means around their 10% and 90% points. Its count includes its share of the bonds, so a formally empty shell has one too.", "What a shell has below the lowest energy that is counted, as in the 2s bands of N, O and F, is left out, so its count can be short.", "Energies are from the valence-band top, and states are counted down to −12 eV. A shell may have gaps between its marks, so its centre is a mean and needn't be a level. Weight in a distant band can pull a mark far out, and the centre too.", "The U lowers the filled states of the shell that it acts on and raises the empty ones, so these figures depend on its size.", "The shares of the highest filled and the lowest empty state are means over any states that are degenerate with them. Those within 0.3 eV can differ, since a flatter band nearby can outweigh that state.", "The rest of the states lies in shells that aren't named, such as most elements' outer s, or in no orbital, as between the atoms. Most metals' empty p shells aren't projected on, so their neighbours' counts and shares take in part of that weight.", "The empty d shell of Ra is projected on for the shares, and not for the counts.", "The d shell of Ra is wide enough to take in part of the neighbours' states, so its weight in the filled states can be too high.", "The values leave out spin–orbit coupling.", "The remaining notes are on the crystal's structure and ground state.", "Nearly all the compounds of Ra from which the hull is built are copies of like elements' compounds, so a missing competing phase is likelier than usual.", "In our tests on five chlorides and bromides, the gap in r²SCAN with a U was up to 1.5 eV too narrow. We have tested no fluoride, whose gap may be several eV too narrow.", "r²SCAN+U can choose the wrong magnetic order, or give one to a crystal that really has none."], "caution": "The crystal's structure or ground state is in some doubt; see the notes after the results.", "structure": {"cell": {"a": 7.472, "c": 7.243}, "sites": [["Ra", "3a", 0, 0, 0], ["Mn", "3b", 0, 0, 0.5], ["F", "18h", 0.1125, 0.8875, 0.6491]], "relaxed_in": "r²SCAN+U (U = 1.7 eV on Mn)", "starting_structure": "a guess, made by putting other elements into another crystal's structure, with its cell estimated from like compounds, by learned potentials and a fit to DFT's volumes"}, "values": {"filled_shells": {"Mn 3d": {"electrons_per_atom": 4.6, "centre_eV": -3.31, "lower_mark_eV": -4.6, "upper_mark_eV": -0.3}, "F 2p": {"electrons_per_atom": 5.6, "centre_eV": -1.83, "lower_mark_eV": -3.9, "upper_mark_eV": -0.5}}, "shares_within_0.3_eV_of_the_valence_band_top_percent": {"F 2p": 73, "Mn 3d": 26, "the rest": 2}, "shares_within_0.3_eV_of_the_conduction_band_bottom_percent": {"Mn 3d": 59, "F 2p": 36, "Ra 6d": 1, "the rest": 4}, "shares_of_the_highest_filled_state_percent": {"F 2p": 71, "Mn 3d": 28, "the rest": 1}, "shares_of_the_lowest_empty_state_percent": {"Mn 3d": 60, "F 2p": 32, "Ra 6d": 3, "the rest": 6}, "other_spins_edge_below_the_valence_band_top_eV": 0.1, "other_spins_edge_above_the_conduction_band_bottom_eV": 0.7, "top_and_bottom_have_opposite_spins": false}, "ground_state": {"method": "r²SCAN+U", "program": "our DFT code", "energy_above_hull_meV_per_atom": 0, "magnetic_order": "ferromagnetic", "kind_of_order_is_decided_in_this_method": false}, "notes_on_the_results": {"notes": ["The remaining notes are on the crystal's structure and ground state.", "The magnetic order is undecided, since the lowest states are too close to rank with confidence.", "The gap depends on the order: in r²SCAN+U and on the same k-points, another state, with opposed spins and no net moment, has a gap that is 0.19 eV wider."]}, "run_times": {"this_property": ["Our DFT code, r²SCAN+U single point with density of states, 2 runs (8 atoms, 5×5×5 k-mesh, 12×12×12 k-mesh for the density of states, spin-polarised): 24 to 26 s each on 16 vCPUs (Intel Xeon).", "Of these, the runs added for the analysis of the shells (methods run: r²SCAN+U) used 6.4 vCPU-minutes.", "Of these, the runs added for the analysis of the band edges (methods run: r²SCAN+U) used 6.9 vCPU-minutes.", "A calculation may also rest on runs that weren't added for it."]}}